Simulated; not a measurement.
{"formula": "Na2MnHfTe4", "space_group": "P2/m", "property": "magnetic ordering temperature, exchange couplings and magnons", "method": {"name": "r²SCAN+rVV10 fit to collinear orders' energies, with a classical Monte Carlo", "program": "The DFT code and UppASD 6.0.2", "known_error": "On insulators in our tests, it came within a quarter of the measured ordering temperature for 8 of 17, and was mostly too high."}, "notes": ["These values belong to the calculated collinear order, which may well not be the real one, and another order would have others.", "The couplings are from the energies of collinear orders, with the relaxed crystal held. 16 runs were made, in cells of up to 32 atoms. The k-meshes have 24 to 48 points.", "The Curie–Weiss temperature is much rougher than an ordering temperature, and can have the wrong sign where couplings compete.", "A coupling's neighbours are the number of such pairs that an atom of its first site has, on average.", "With the same couplings, quantum spins S would have mean-field and Curie–Weiss temperatures (S + 1)/S times as large as these classical ones.", "For Cr, Mn, Fe and Ni, r²SCAN's couplings are about 1.2 to 2.2 times too strong (judging by Alaei et al., arXiv:2504.15764). Classical spins order too low, which partly hides that in the temperature.", "The values leave out spin–orbit coupling.", "The remaining notes are on the crystal's structure and ground state.", "r²SCAN+rVV10 can choose the wrong magnetic order, or give one to a crystal that really has none."], "caution": "Some of these results are doubtful; see the notes after them.", "structure": {"cell": {"a": 7.28, "b": 4.162, "c": 7.759, "beta": 108.16}, "sites": [["Na", "1a", 0, 0, 0], ["Na", "1e", 0.5, 0.5, 0], ["Mn", "1f", 0, 0.5, 0.5], ["Hf", "1g", 0.5, 0, 0.5], ["Te", "2m", 0.2397, 0, 0.7153], ["Te", "2n", 0.2637, 0.5, 0.2767]], "relaxed_in": "r²SCAN+rVV10", "starting_structure": "a calculated one from the Alexandria database"}, "values": {"neel_temperature_K": null, "mean_field_temperature_K": null, "curie_weiss_temperature_K": -41, "model_keeps_the_order": null, "magnon_bandwidth_meV": null, "mean_spins_with_what_they_induce_μB": {"Mn": 5.0}, "chief_couplings": [{"pair": "Mn–Mn", "distance_Å": 7.28, "neighbours": 2, "spins": "parallel", "J_meV": -0.3}, {"pair": "Mn–Mn", "distance_Å": 8.32, "neighbours": 2, "spins": "parallel", "J_meV": -0.63}, {"pair": "Mn–Mn", "distance_Å": 8.39, "neighbours": 4, "spins": "opposed", "J_meV": -2.22}]}, "ground_state": {"method": "r²SCAN+rVV10", "program": "dft", "energy_above_hull_meV_per_atom": 22, "magnetic_order": "antiferromagnetic"}, "notes_on_the_results": {"notes": ["They are fitted to E = −Σ J e·e over pairs of unit vectors, so a positive J favours parallel spins. There are 5 couplings, out to 8.4 Å, which take in those of longer bonds. Of the couplings, 2 are too small to tell from none, and taken as none. The fit misses the energies by 0.32 meV per spin, where those energies span 9.8 meV per spin. So large a misfit could hide weak couplings that matter, so the results are rough.", "All of one atom's couplings add up to: Mn +7.00 meV. In such a sum each counts as positive where it favours this order. In the model, parallel spins lie 8.9 meV per spin above this order, with the structure held.", "Cooled in UppASD, the model ends in a spiral or canted state, 0.60 meV per spin below this order. That gain is 14.6% of the cooled state's energy. In that state the Mn–Mn pairs at 7.28 Å that are parallel in this order have a mean cosine of −1.00. The gain is under twice what the fit misses its own energies by, so it doesn't show which state is really lower.", "In a classical Monte Carlo (UppASD) the cooled state orders at 16 K, against 32 K in mean field. Since that state isn't the collinear order that was calculated, neither of its temperatures is given as a value. In one direction its order has next to no stiffness, since its layers or chains are hardly coupled or since couplings cancel, and a lone layer or chain of such spins never quite orders. So the Monte Carlo's figure is only an estimate: the temperature at which the order spreads across the finite sample that was simulated, or across one of its layers. Whether and where the real crystal orders would depend on its anisotropy and on quantum fluctuations, which are left out.", "The remaining notes are on the crystal's structure and ground state.", "Calculated moments can open a gap as narrow as this crystal's in one that is really a metal, as r²SCAN's do in TaSe₂, though a real gap may also be wider."]}, "run_times": {"this_property": ["r²SCAN+rVV10 single point, 16 runs (spin-polarised): from 11 s (16 atoms, 48 k-points) to 52 s (32 atoms, 24 k-points) on 16 vCPUs (Intel Xeon), summing to 5.9 min.", "UppASD, classical Heisenberg Monte Carlo temperature scan with the model's ground state (2 spins and 8 couplings per cell, supercells of some thousands of spins): 56 s on 16 vCPUs (AMD EPYC).", "Together these used 1.8 vCPU-hours."]}}